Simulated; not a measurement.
{"formula": "BaYAgSeS2", "space_group": "Cmcm", "property": "effective masses", "method": {"name": "r²SCAN+rVV10 without spin–orbit coupling or phonons, as the bare bands' conductivity masses, averaged over each edge's carriers at 300 K", "program": "The DFT code and BoltzTraP2 26.3.1", "known_error": "In our tests against HSE06 with spin–orbit coupling, r²SCAN's mean masses were 8% off for the electrons of 12 semiconductors and 13% off for the holes of nine, which were mostly too light."}, "notes": ["A carrier's mass is the harmonic mean over directions.", "The distance to the next band is the least at one k-point, among the states within 0.1 eV of the edge.", "Coordinates of k are in the reciprocal axes of the conventional cell.", "The remaining notes are on the crystal's structure and ground state.", "r²SCAN+rVV10 puts Cu's and Ag's filled d levels too high, so such a compound's gap is typically 0.6 to 1.1 eV too narrow, and can close."], "values": {"electron_mass_mₑ": 0.79, "electron_masses_by_direction_mₑ": {"along a": 0.44, "along c": 1.2, "along b": 1.4}, "electron_density_of_states_mass_mₑ": 0.9, "effective_density_of_conduction_states_at_300_K_per_cm3": 2.1e+19, "conduction_bottom_at": "zone-boundary point k = (0, 1, 0)", "distance_to_the_next_conduction_band_eV": 0.33, "hole_mass_mₑ": 0.84, "hole_masses_by_direction_mₑ": {"along a": 0.52, "along c": 0.85, "along b": 2.2}, "hole_density_of_states_mass_mₑ": 1.0, "effective_density_of_valence_states_at_300_K_per_cm3": 2.5e+19, "valence_top_at": "Γ", "distance_to_the_next_valence_band_eV": 0.0}, "structure": {"cell": {"a": 4.138, "b": 13.875, "c": 10.542}, "sites": [["Ag", "4c", 0, 0.4679, 0.25], ["Ba", "4c", 0, 0.7575, 0.25], ["Y", "4a", 0, 0, 0], ["Se", "4c", 0, 0.0836, 0.25], ["S", "8f", 0, 0.3688, 0.0524]], "relaxed_in": "r²SCAN+rVV10", "starting_structure": "a calculated one from the Open Quantum Materials Database"}, "ground_state": {"method": "r²SCAN+rVV10", "program": "dft", "energy_above_hull_meV_per_atom": 40, "magnetic_order": "none"}, "run_times": {"this_property": ["r²SCAN+rVV10 single point with band energies, 6 runs (12 atoms, 48 k-points): from 8 s (bands at 42 k-points) to 29 s (bands at 106 k-points) on 16 vCPUs (AMD EPYC), summing to 2.0 min.", "BoltzTraP2, band interpolation and Boltzmann transport (12 atoms, 6 bands, 481 irreducible k-points): 11 s on 4 vCPUs (Intel Xeon).", "Together these used 32 vCPU-minutes."]}}